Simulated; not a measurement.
{"formula": "BaSrYSbO6", "space_group": "P222", "property": "orbital make-up of the electronic states", "method": {"name": "r²SCAN, with Löwdin's projections of the states", "program": "our DFT code", "known_error": "In our tests on 61 crystals, our DFT code and VASP agreed within 0.05 eV on a centre and 1 point on a share nine times in ten, but another choice of orbitals often changes a share by 10 to 60% of itself, and typically moves a centre by 0.1 eV, or by 0.3 for an early metal's d and 0.7 for a metal's p."}, "notes": ["Our DFT code projects the states on free atoms' orbitals, made orthogonal by Löwdin's method, and our own script averages over energy, so counts and shares are approximate.", "A shell's centre is the mean energy of the middle 80% of its filled states, over all its element's atoms, and its marks are the means around their 10% and 90% points. Its count includes its share of the bonds, so a formally empty shell has one too.", "What a shell has below the lowest energy that is counted, as in the 2s bands of N, O and F, is left out, so its count can be short.", "Energies are from the valence-band top, and states are counted down to −12 eV, or −17 for Ba 5p and Sb 5s. A shell may have gaps between its marks, so its centre is a mean and needn't be a level. Weight in a distant band can pull a mark far out, and the centre too.", "The shares of the highest filled and the lowest empty state are means over any states that are degenerate with them. Those within 0.3 eV can differ, since a flatter band nearby can outweigh that state.", "The empty d shells of Ba and Sr are projected on for the shares, and not for the counts.", "The d shells of Ba, Sr and Y are wide enough to take in part of the neighbours' states, so their weight in the filled states can be too high.", "These states are calculated without spin–orbit coupling, which would split Ba 5p and Sb 5p.", "The remaining notes are on the crystal's structure and ground state.", "The gap in r²SCAN is typically 20 to 30% too narrow, by our tests."], "caution": "Some of these results are doubtful; see the notes after them.", "structure": {"cell": {"a": 8.356, "b": 8.343, "c": 8.365}, "sites": [["Ba", "1a", 0, 0, 0], ["Ba", "1b", 0.5, 0, 0], ["Ba", "1c", 0, 0.5, 0], ["Ba", "1h", 0.5, 0.5, 0.5], ["Sr", "1d", 0, 0, 0.5], ["Sr", "1e", 0.5, 0.5, 0], ["Sr", "1f", 0.5, 0, 0.5], ["Sr", "1g", 0, 0.5, 0.5], ["Y", "4u", 0.2502, 0.2504, 0.7484], ["Sb", "4u", 0.2499, 0.2508, 0.2529], ["O", "4u", 0.0138, 0.2753, 0.2405], ["O", "4u", 0.2313, 0.2794, 0.4872], ["O", "4u", 0.2232, 0.0146, 0.278], ["O", "4u", 0.2622, 0.2293, 0.0154], ["O", "4u", 0.2816, 0.4857, 0.225], ["O", "4u", 0.4855, 0.2208, 0.2725]], "relaxed_in": "r²SCAN", "starting_structure": "a calculated one from the Materials Project"}, "values": {"filled_shells": {"Ba 5p": {"electrons_per_atom": 5.9, "centre_eV": -10.5, "lower_mark_eV": -10.7, "upper_mark_eV": -9.6}, "Y 4d": {"electrons_per_atom": 1.3, "centre_eV": -2.4, "lower_mark_eV": -5.5, "upper_mark_eV": -1.1}, "Sb 5s": {"electrons_per_atom": 0.7, "centre_eV": -7.22, "lower_mark_eV": -7.5, "upper_mark_eV": -7.0}, "Sb 5p": {"electrons_per_atom": 1.1, "centre_eV": -4.02, "lower_mark_eV": -4.4, "upper_mark_eV": -3.5}, "O 2p": {"electrons_per_atom": 5.1, "centre_eV": -1.69, "lower_mark_eV": -4.3, "upper_mark_eV": -0.4}}, "shares_within_0.3_eV_of_the_valence_band_top_percent": {"O 2p": 96, "Ba 5d": 1, "Sr 4d": 1, "the rest": 2}, "shares_within_0.3_eV_of_the_conduction_band_bottom_percent": {"Sb 5s": 26, "O 2p": 21, "Y 4d": 10, "Sr 4d": 1, "Ba 5d": 1, "the rest": 41}, "shares_of_the_highest_filled_state_percent": {"O 2p": 98, "the rest": 1}, "shares_of_the_lowest_empty_state_percent": {"Sb 5s": 19, "O 2p": 18, "Sr 4d": 1, "the rest": 63}}, "ground_state": {"method": "r²SCAN", "program": "our DFT code", "energy_above_hull_meV_per_atom": 15, "magnetic_order": "none"}, "notes_on_the_results": {"notes": ["The highest energy at which Ba 5p holds most of the states is −10.25 eV, and the next band begins 2.65 eV above that.", "The rest of the states lies in shells that aren't named, such as most elements' outer s, or in no orbital, as between the atoms. At the conduction-band bottom it is so large that the named shells are a poor description. Most metals' empty p shells aren't projected on, so their neighbours' counts and shares take in part of that weight.", "The remaining notes are on the crystal's structure and ground state.", "Learned potentials relaxed some other structures of this formula and put them higher, and DFT didn't calculate them, so one may still be lower."]}, "run_times": {"this_property": ["Our DFT code, r²SCAN single point with density of states, 2 runs (40 atoms, 3×3×3 k-mesh, 7×7×7 k-mesh for the density of states): 2.6 to 2.8 min each on 16 vCPUs (AMD EPYC).", "Of these, the runs added for the analysis of the shells (methods run: r²SCAN) used 45 vCPU-minutes.", "Of these, the runs added for the analysis of the band edges (methods run: r²SCAN) used 42 vCPU-minutes.", "A calculation may also rest on runs that weren't added for it."]}}